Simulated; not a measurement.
{"formula": "K2SbF5", "space_group": "Cmcm", "property": "electronic permittivity and Born charges", "method": {"name": "HSE06 perturbation theory, with the ions held, on the structure from r²SCAN", "program": "dft", "known_error": "In our tests of HSE06 on 19 crystals without moments, the electronic permittivity was typically 2% from the measured one, and at worst 35% too low."}, "notes": ["The indices and the reflectance, at normal incidence, hold well below the gap and above the vibrations, and the polarisability is by Clausius and Mossotti's relation. A single permittivity is a mean over directions, and the single index and the reflectance follow from the mean electronic permittivity. The principal indices are listed lowest first, and the birefringence is their spread.", "Tensors have x along a and y in the plane of a and b, and a Born tensor is that of the atom at its site's listed position, with a row for each direction of the field. An element's sites are numbered in the structure's order.", "The structure's stability wasn't tested in HSE06.", "The values leave out spin–orbit coupling.", "The remaining notes are on the crystal's structure and ground state.", "The gap of a halide in r²SCAN is typically 25 to 35% too narrow, by our tests."], "values": {"electronic_permittivity": 2.24, "refractive_index": 1.5, "principal_refractive_indices": [1.463, 1.506, 1.522], "birefringence": 0.059, "reflectance_below_the_gap": 0.04, "electronic_polarisability_Å3_per_formula_unit": 9.46, "electronic_permittivity_tensor": [[2.27, 0, 0], [0, 2.14, 0], [0, 0, 2.32]], "born_charges_e": [{"site": "K1", "mean": 1.28, "tensor": [[1.4, 0, 0], [0, 1.17, 0], [0, 0, 1.28]]}, {"site": "K2", "mean": 1.21, "tensor": [[1.2, 0, 0], [0, 1.23, 0], [0, 0, 1.19]]}, {"site": "Sb", "mean": 3.33, "tensor": [[3.59, 0, 0], [0, 2.63, 0], [0, 0, 3.77]]}, {"site": "F1", "mean": -1.03, "tensor": [[-0.72, 0, 0], [0, -1.69, 0], [0, 0, -0.69]]}, {"site": "F2", "mean": -1.2, "tensor": [[-1.37, 0.29, 0.61], [0.2, -0.84, -0.1], [0.67, -0.22, -1.39]]}]}, "structure": {"cell": {"a": 6.225, "b": 13.275, "c": 6.55}, "sites": [["K", "4c", 0, 0.0612, 0.25], ["K", "4c", 0, 0.7441, 0.25], ["Sb", "4c", 0, 0.411, 0.25], ["F", "4c", 0, 0.2635, 0.25], ["F", "16h", 0.238, 0.381, 0.0337]], "relaxed_in": "r²SCAN", "starting_structure": "a measured one from the Crystallography Open Database"}, "ground_state": {"method": "r²SCAN", "program": "dft", "energy_above_hull_meV_per_atom": 0, "magnetic_order": "none"}, "run_times": {"this_property": ["HSE06 single point (16 atoms, 3×3×3 k-mesh): 15 s on 16 vCPUs (AMD EPYC).", "HSE06 DFPT permittivity and Born charges with their ground state (16 atoms, 3×3×3 k-mesh, further k-points of its own for the field's response): 76 s on 16 vCPUs (AMD EPYC).", "Together these used 24 vCPU-minutes."]}}